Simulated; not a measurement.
{"formula": "ScMgPdIn", "space_group": "F-43m", "property": "band gap", "method": {"name": "HSE06, without phonons or spin–orbit coupling", "program": "dft", "known_error": "In our tests HSE06 closed several narrow gaps, of up to 0.3 eV, and an optical one of 0.75 eV. A zero can also be false where the real crystal has a lower symmetry."}, "structure": {"cell": {"a": 6.739}, "sites": [["Sc", "4a", 0, 0, 0], ["Mg", "4b", 0.5, 0.5, 0.5], ["Pd", "4c", 0.25, 0.25, 0.25], ["In", "4d", 0.75, 0.75, 0.75]], "relaxed_in": "r²SCAN", "starting_structure": "a calculated one from the Alexandria database"}, "values": {"band_gap_eV": 0.0, "band_gap_with_spin_orbit_eV": null}, "ground_state": {"method": "r²SCAN", "program": "dft", "energy_above_hull_meV_per_atom": 77, "band_gap_eV": 0.0, "magnetic_order": "none"}, "notes_on_the_results": {"notes": ["HSE06 with spin–orbit coupling wasn't run, since so plain a metal would have no gap with it either."]}, "run_times": {"this_property": ["HSE06 single point with band energies (4 atoms, 6×6×6 k-mesh, bands at 4 k-points): 14 s on 16 vCPUs (AMD EPYC)."]}}